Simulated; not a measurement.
{"formula": "La5Ni2Bi", "space_group": "I4/mcm", "property": "orbital make-up of the electronic states", "method": {"name": "r²SCAN, with Löwdin's projections of the states", "program": "our DFT code", "known_error": "In our tests on 61 crystals, our DFT code and VASP agreed within 0.05 eV on a centre and 1 point on a share nine times in ten, but another choice of orbitals often changes a share by 10 to 60% of itself, and typically moves a centre by 0.1 eV, or by 0.3 for an early metal's d and 0.7 for a metal's p."}, "notes": ["Our DFT code projects the states on free atoms' orbitals, made orthogonal by Löwdin's method, and our own script averages over energy, so counts and shares are approximate.", "A shell's centre is the mean energy of the middle 80% of its filled states, over all its element's atoms, and its marks are the means around their 10% and 90% points. Its count includes its share of the bonds, so a formally empty shell has one too.", "Energies are from the Fermi level, and states are counted down to −12 eV, or −17 for La 5d, Bi 6s and Bi 6p. A shell may have gaps between its marks, so its centre is a mean and needn't be a level. Weight in a distant band can pull a mark far out, and the centre too.", "Densities of states are of both spins, and are converged to about 5%, except beside narrow peaks and in dips. Those at the Fermi level are averaged over about 0.1 eV, so beside a steep edge they take in its tail.", "The rest of the states lies in shells that aren't named, such as most elements' outer s, or in no orbital, as between the atoms. Most metals' empty p shells aren't projected on, so their neighbours' counts and shares take in part of that weight.", "The d shell of La is wide enough to take in part of the neighbours' states, so its weight in the filled states and at the Fermi level can be too high.", "The f shell of La is empty in the free atom, so its count is mixed in from other states, and its weight in the filled states and at the Fermi level depends much on the projection.", "These states are calculated without spin–orbit coupling, which would split Bi 6p."], "caution": "The crystal's structure or ground state is in some doubt; see the notes after the results.", "structure": {"cell": {"a": 8.149, "c": 13.975}, "sites": [["La", "4c", 0, 0, 0], ["La", "16l", 0.1527, 0.6527, 0.1337], ["Ni", "8h", 0.3599, 0.8599, 0], ["Bi", "4a", 0, 0, 0.25]], "relaxed_in": "r²SCAN", "starting_structure": "a calculated one from the Alexandria database"}, "values": {"filled_shells": {"La 5d": {"electrons_per_atom": 2.3, "centre_eV": -1.67, "lower_mark_eV": -3.3, "upper_mark_eV": -0.2}, "La 4f": {"electrons_per_atom": 0.2, "centre_eV": -1.35, "lower_mark_eV": -2.7, "upper_mark_eV": -0.2}, "Ni 3d": {"electrons_per_atom": 8.8, "centre_eV": -1.93, "lower_mark_eV": -2.4, "upper_mark_eV": -1.5}, "Bi 6s": {"electrons_per_atom": 1.6, "centre_eV": -11.01, "lower_mark_eV": -11.1, "upper_mark_eV": -10.6}, "Bi 6p": {"electrons_per_atom": 3.6, "centre_eV": -2.62, "lower_mark_eV": -3.4, "upper_mark_eV": -1.4}}, "states_at_the_fermi_level_per_eV_per_atom": 0.89, "mean_states_per_eV_per_atom_in_ranges_from_the_fermi_level": {"−1.5 to 0 eV": 0.67, "−0.3 to 0 eV": 0.85, "0 to 0.3 eV": 1.05, "0 to 1.5 eV": 1.36}, "shares_at_the_fermi_level_percent": {"La 5d": 67, "Ni 3d": 9, "La 4f": 7, "Bi 6p": 3, "the rest": 14}, "states_at_the_fermi_level_per_eV_per_atom_of_its_element": {"La 5d": 0.95, "La 4f": 0.1, "Ni 3d": 0.31, "Bi 6s": 0.032, "Bi 6p": 0.2}}, "ground_state": {"method": "r²SCAN", "program": "our DFT code", "energy_above_hull_meV_per_atom": 57, "magnetic_order": "ferromagnetic"}, "notes_on_the_results": {"notes": ["Within 1.5 eV of the Fermi level the density of states, per eV and atom and averaged over about 0.1 eV, is highest (1.99) at +0.50 eV. Within 1.5 eV of the Fermi level it is lowest (0.063) at −1.35 eV.", "The remaining notes are on the crystal's structure and ground state.", "DFT often gives a metal weak moments that the real one lacks, so this one's may not be real."]}, "run_times": {"this_property": ["Our DFT code, r²SCAN single point with density of states, 2 runs (16 atoms, 5×5×5 k-mesh, 10×10×10 k-mesh for the density of states, spin-polarised): 2.0 to 6.0 min each on 16 vCPUs."]}}